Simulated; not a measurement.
{"formula": "Cs3Nd2TbTe6", "space_group": "C2/m", "property": "effective masses", "method": {"name": "r²SCAN+rVV10 without spin–orbit coupling or phonons, as the bare bands' conductivity masses, averaged over each edge's carriers at 300 K", "program": "Our DFT code and BoltzTraP2 26.3.1", "known_error": "We have no test with 4f electrons in the core, and in our tests against HSE06 with spin–orbit coupling, r²SCAN's mean masses were 8% off for the electrons of 12 semiconductors and 13% off for the holes of nine, which were mostly too light."}, "notes": ["A carrier's mass is the harmonic mean over directions.", "The distance to the next band is the least at one k-point, among the states within 0.1 eV of the edge.", "Spin–orbit coupling on its heavy atoms can change the masses markedly.", "Real 4f levels, which are left out, can lie within the gap, and then take the place of a band edge.", "Coordinates of k are in the reciprocal axes of the conventional cell.", "The remaining notes are on the crystal's structure and ground state.", "Nd and Tb are calculated as trivalent, with their 4f electrons held in the core, so those moments and levels are left out. Their PAW files are pslibrary's, regenerated with an added f projector that was set by agreement with VASP.", "The gap in r²SCAN+rVV10 is typically 20 to 30% too narrow, by our tests.", "With spin–orbit coupling a gap in r²SCAN+rVV10 is usually too narrow, so it needn't be nearer the real one than the gap without.", "The ground state's values with spin–orbit coupling are our DFT code's without it, plus the changes that VASP finds in r²SCAN, since our DFT code can't add it with our PAW files that hold 4f electrons in the core."], "caution": "The crystal's structure or ground state is in some doubt; see the notes after the results.", "values": {"electron_mass_mₑ": 0.47, "electron_masses_by_direction_mₑ": {"along b": 0.41, "along a": 0.42, "normal to the ab plane": 0.63}, "electron_density_of_states_mass_mₑ": 1.2, "effective_density_of_conduction_states_at_300_K_per_cm3": 3.4e+19, "conduction_bottom_at": "zone-boundary point k = (0, 1, 0)", "distance_to_the_next_conduction_band_eV": 0.27, "hole_mass_mₑ": 0.55, "hole_masses_by_direction_mₑ": {"along a": 0.39, "along b": 0.39, "normal to the ab plane": 2.5}, "hole_density_of_states_mass_mₑ": 1.1, "effective_density_of_valence_states_at_300_K_per_cm3": 2.8e+19, "valence_top_at": "Γ", "distance_to_the_next_valence_band_eV": 0.0}, "structure": {"cell": {"a": 7.942, "b": 13.756, "c": 9.26, "beta": 106.61}, "sites": [["Cs", "2a", 0, 0, 0], ["Cs", "4g", 0, 0.3308, 0], ["Nd", "4h", 0, 0.1664, 0.5], ["Tb", "2d", 0, 0.5, 0.5], ["Te", "4i", 0.2389, 0, 0.6962], ["Te", "8j", 0.2283, 0.3367, 0.695]], "relaxed_in": "r²SCAN+rVV10", "starting_structure": "a calculated one from the Alexandria database"}, "ground_state": {"method": "r²SCAN+rVV10", "program": "our DFT code", "energy_above_hull_meV_per_atom": 2, "magnetic_order_without_4f_moments": "none"}, "notes_on_the_results": {"notes": ["Two bands meet at the valence top, to within 5 meV.", "The remaining notes are on the crystal's structure and ground state.", "The ground state's band edges weren't searched for again with spin–orbit coupling, so its gap with that may be too wide."]}, "run_times": {"this_property": ["Our DFT code, r²SCAN+rVV10 single point with band energies, 6 runs (12 atoms, 3×3×3 k-mesh): from 15 s to 63 s (both of those: bands at 320 k-points) on 16 vCPUs, summing to 3.2 min.", "BoltzTraP2, band interpolation and Boltzmann transport (12 atoms, 6 bands, 780 irreducible k-points): 25 s on 4 vCPUs (AMD EPYC).", "Together these used 52 vCPU-minutes."]}}